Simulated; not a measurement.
{"formula": "K3PaNb2O9", "space_group": "P-3m1", "property": "refractive index and optical absorption", "method": {"name": "r²SCAN by independent particles, moved to HSE06's gap, without excitons, local fields, phonons or spin–orbit coupling", "program": "dft", "known_error": "In our tests on 54 crystals with direct gaps over 1.2 eV, it missed the refractive index measured below the gap by 3% on average, while Abbe numbers were about a quarter too high, and absorption near the edge was often only half the measured."}, "notes": ["If p, d or f levels of Pa form a band edge, spin–orbit coupling mixes them, which can brighten a weak or forbidden transition, though not one that parity forbids, and can shrink the spread between polarisations. r²SCAN misplaces the f levels of Pa, so the transitions from or to them are unreliable.", "The onsets share the error of HSE06's gap. In our three tests on gaps that end in an empty f level, HSE06 without spin–orbit coupling lay 0 to 1.1 eV above the measured optical gap.", "Coordinates of k are in the reciprocal axes of the conventional cell.", "The remaining notes are on the crystal's structure and ground state.", "Few compounds of Pa have been made, so a missing competing phase is likelier than usual.", "Where empty 5f levels set the gap, that in r²SCAN can be far narrower than a hybrid functional's, and we haven't tested it against measurement."], "caution": "Some of these results are doubtful; see the notes after them.", "values": {"refractive_index_at_long_wavelengths": 2.13, "electronic_permittivity": 4.54, "refractive_index_at_589_nm": 2.21, "refractive_index_at_589_nm_by_polarisation": {"across c": 2.21, "along c": 2.2}, "birefringence_at_long_wavelengths": 0.002, "birefringence_at_589_nm": 0.005, "abbe_number": 20, "onset_of_direct_absorption_at_1_per_μm_eV": 3.88, "onset_above_band_gap_eV": 0.22, "onset_of_direct_absorption_at_10_per_μm_eV": 4.68, "direct_absorption_at_589_nm_per_μm": 0, "efficiency_of_an_ideal_solar_cell_0.5_μm_thick_by_direct_absorption_percent": 0.1}, "structure": {"cell": {"a": 5.813, "c": 7.146}, "sites": [["K", "1a", 0, 0, 0], ["K", "2d", "1/3", "2/3", 0.3293], ["Pa", "1b", 0, 0, 0.5], ["Nb", "2d", "1/3", "2/3", 0.8439], ["O", "3e", 0.5, 0, 0], ["O", "6i", 0.1743, 0.8257, 0.6789]], "relaxed_in": "r²SCAN", "starting_structure": "a calculated one from the Alexandria database"}, "ground_state": {"method": "r²SCAN", "program": "dft", "energy_above_hull_meV_per_atom": 18, "magnetic_order": "none"}, "notes_on_the_results": {"notes": ["Every transition is moved up by 0.93 eV, which makes the least direct gap 3.84 eV, as in HSE06. The band gap in HSE06 is 3.66 eV, and without phonons nothing is absorbed between the two.", "The transition across r²SCAN's least direct gap, at a point near k = (0.02, 0.09, 0.24), is forbidden or nearly so: its Kane energy 2|p|²/m is under 0.01 eV. The first transition at that point whose mean Kane energy is 1 eV or more lies 1.08 eV higher.", "Some polarisation reaches 1 per μm at 3.87 eV, and at 4.23 eV all of them do, a spread of 0.36 eV. By axis, it is first reached at 3.87 eV across c and 4.23 eV along c.", "Up to 11 eV, the mean ε₂, smoothed by 0.1 eV, has peaks of 10 at 5.2 eV and 4.8 at 9.2 eV.", "Spin–orbit coupling, which is left out, narrows the least direct gap by 0.15 eV, and may move the onsets by as much."]}, "run_times": {"this_property": ["HSE06 single point with band energies (15 atoms, 4×4×4 k-mesh, bands at 2 k-points): 1.8 min on 16 vCPUs (Intel Xeon).", "r²SCAN single point with independent-particle optics (15 atoms, 100 k-points, 128 bands, k·p interpolation between the k-points): 95 s on 4 vCPUs (Intel Xeon).", "r²SCAN single point with independent-particle optics (15 atoms, 100 k-points, 1 k-point for the optics, 46 empty bands): 23 s on 4 vCPUs (Intel Xeon).", "Together these used 36 vCPU-minutes."]}}